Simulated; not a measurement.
{"formula": "Cs3MoF8", "space_group": "Cmc2_1", "property": "orbital make-up of the electronic states", "method": {"name": "r²SCAN+U (U = 2.7 eV on Mo), with Löwdin's projections of the states", "program": "our DFT code", "known_error": "In our tests on eleven compounds of Cr to Ni, VASP's U, which acts on other orbitals than our DFT code's, gave the d states 1 to 9 points more of the valence edge, in one made the lowest empty state another band's, and moved the d states' centre up by up to 0.4 eV and the anion's p down by up to 0.6 in the five where those were compared, while another choice of orbitals often changes a share by 10 to 60% of itself."}, "notes": ["Our DFT code projects the states on free atoms' orbitals, made orthogonal by Löwdin's method, and our own script averages over energy, so counts and shares are approximate.", "A shell's centre is the mean energy of the middle 80% of its filled states, over all its element's atoms, and its marks are the means around their 10% and 90% points. Its count includes its share of the bonds, so a formally empty shell has one too.", "What a shell has below the lowest energy that is counted, as in the 2s bands of N, O and F, is left out, so its count can be short.", "Energies are from the valence-band top, and states are counted down to −12 eV, or −17 for Cs 5p. A shell may have gaps between its marks, so its centre is a mean and needn't be a level. Weight in a distant band can pull a mark far out, and the centre too.", "The U lowers the filled states of the shell that it acts on and raises the empty ones, so these figures depend on its size.", "The shares of the highest filled and the lowest empty state are means over any states that are degenerate with them. Those within 0.3 eV can differ, since a flatter band nearby can outweigh that state.", "The rest of the states lies in shells that aren't named, such as most elements' outer s, or in no orbital, as between the atoms. Most metals' empty p shells aren't projected on, so their neighbours' counts and shares take in part of that weight.", "The empty d shell of Cs isn't projected on, so the other atoms' shares take in part of that weight.", "These states are calculated without spin–orbit coupling, which would split Cs 5p.", "The remaining notes are on the crystal's structure and ground state.", "The gap in r²SCAN+U may be too narrow, but a U on Mo or W can also open a gap in a crystal that is really a metal.", "r²SCAN+U can choose the wrong magnetic order, or give one to a crystal that really has none.", "A U can give moments to a compound with one d electron that really has none, as it does the metal SrVO₃, and VO₂, whose ions really pair.", "With a U, an order of the d orbitals can distort a crystal far more than it really does."], "caution": "The crystal's structure or ground state is in some doubt; see the notes after the results.", "structure": {"cell": {"a": 9.05, "b": 15.304, "c": 6.938}, "sites": [["Cs", "4a", 0, 0.1611, 0], ["Cs", "8b", 0.2351, 0.0793, 0.495], ["Mo", "4a", 0, 0.3374, 0.5022], ["F", "4a", 0, 0.0012, 0.7432], ["F", "4a", 0, 0.2134, 0.4277], ["F", "4a", 0, 0.3422, 0.2234], ["F", "4a", 0, 0.439, 0.6687], ["F", "8b", 0.136, 0.2867, 0.6881], ["F", "8b", 0.1885, 0.3899, 0.4265]], "relaxed_in": "r²SCAN+U (U = 2.7 eV on Mo)", "starting_structure": "a guess, made by putting other elements into another crystal's structure, and relaxing or resizing it with learned potentials"}, "values": {"filled_shells": {"Cs 5p": {"electrons_per_atom": 6.0, "centre_eV": -6.13, "lower_mark_eV": -6.7, "upper_mark_eV": -4.9}, "Mo 4d": {"electrons_per_atom": 3.1, "centre_eV": -5.2, "lower_mark_eV": -6.6, "upper_mark_eV": -0.1}, "F 2p": {"electrons_per_atom": 5.6, "centre_eV": -3.57, "lower_mark_eV": -6.0, "upper_mark_eV": -1.2}}, "shares_within_0.3_eV_of_the_valence_band_top_percent": {"Mo 4d": 53, "F 2p": 42, "the rest": 4}, "shares_within_0.3_eV_of_the_conduction_band_bottom_percent": {"Mo 4d": 69, "F 2p": 26, "the rest": 5}, "shares_of_the_highest_filled_state_percent": {"Mo 4d": 53, "F 2p": 43, "the rest": 4}, "shares_of_the_lowest_empty_state_percent": {"Mo 4d": 69, "F 2p": 25, "the rest": 6}, "other_spins_edge_below_the_valence_band_top_eV": 0.65, "other_spins_edge_above_the_conduction_band_bottom_eV": 0.63, "top_and_bottom_have_opposite_spins": false}, "ground_state": {"method": "r²SCAN+U", "program": "our DFT code", "energy_above_hull_meV_per_atom": 0, "magnetic_order": "ferromagnetic", "kind_of_order_is_decided_in_this_method": false}, "notes_on_the_results": {"notes": ["The highest energy at which Cs 5p holds most of the states is −5.46 eV, with no empty range between that and the next filled states.", "The remaining notes are on the crystal's structure and ground state.", "The crystal's relaxation began in space group P6_3mc with 24 atoms in the primitive cell, and didn't keep that symmetry.", "Learned potentials relaxed some other structures of this formula and put them higher, and DFT didn't calculate them, so one may still be lower.", "The magnetic order is undecided, since the lowest states are too close to rank with confidence.", "The electrons with a U may settle in several states, and this is the lowest that a search found in this cell."]}, "run_times": {"this_property": ["Our DFT code, r²SCAN+U single point with density of states (24 atoms, 4×4×4 k-mesh, 392-point k-mesh for the density of states, spin-polarised): 3.7 min on 16 vCPUs (Intel Xeon)."]}}